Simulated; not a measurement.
{"formula": "La4InSbN", "space_group": "Cmcm", "property": "Bader charges", "method": {"name": "r²SCAN+rVV10, with Bader's analysis of the density", "program": "our DFT code", "known_error": "In our tests on over 100 crystals, our DFT code's and VASP's mean charges of an element differed by 0.01 e in the median, and by about 0.3 e at most, in perchlorates, where our DFT code's match a calculation with all the electrons."}, "notes": ["Sites are numbered by element in the order of the structure's list, and are given only where an element's atoms differ by 0.05 e or more.", "A Bader charge is not an oxidation state: in a salt it's usually smaller, and in an alloy it also counts how the atoms share the space.", "Our own script averages the atoms' charges, and gives any maximum of the density on a bond between two like atoms of a non-metal or metalloid to those atoms.", "Electrons between the atoms, as in an electride, count as an atom's unless the density has a maximum there.", "The values leave out spin–orbit coupling."], "caution": "The crystal's structure or ground state is in some doubt; see the notes after the results.", "structure": {"cell": {"a": 7.006, "b": 16.925, "c": 7.023}, "sites": [["La", "4c", 0, 0.0835, 0.25], ["La", "4c", 0, 0.4159, 0.25], ["La", "8d", 0.25, 0.25, 0], ["In", "4c", 0, 0.611, 0.25], ["Sb", "4c", 0, 0.8899, 0.25], ["N", "4c", 0, 0.2644, 0.25]], "relaxed_in": "r²SCAN+rVV10", "starting_structure": "a calculated one from the Alexandria database"}, "values": {"mean_charges_e": {"La": 1.37, "In": -1.83, "Sb": -1.84, "N": -1.81}, "charges_of_unlike_sites_e": {"La1": 1.34, "La2": 1.47, "La3": 1.34}, "mean_basin_volumes_Å3": {"La": 25.4, "In": 45.7, "Sb": 45.8, "N": 15.1}}, "ground_state": {"method": "r²SCAN+rVV10", "program": "our DFT code", "energy_above_hull_meV_per_atom": 106, "magnetic_order": "ferromagnetic", "kind_of_order_is_decided_in_this_method": false}, "notes_on_the_results": {"notes": ["The remaining notes are on the crystal's structure and ground state.", "The magnetic order is undecided, since a rougher run with opposed spins, which are slight within the atomic spheres, ended near or below parallel spins and wasn't followed up. DFT often gives a metal weak moments that the real one lacks, so this one's may not be real."]}, "run_times": {"this_property": ["Our DFT code, r²SCAN+rVV10 single point with Bader charges (14 atoms, 200 k-points, spin-polarised): 78 s on 16 vCPUs (Intel Xeon)."]}}